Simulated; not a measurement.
{"formula": "CrGa2Al8", "space_group": "C2/m", "property": "magnetic ground state among collinear orders", "method": {"name": "r²SCAN", "program": "dft", "known_error": "On metals of V to Ni other than oxides and halides in our tests, it told rightly whether a magnet has a net moment or is an antiferromagnet in 82 of 96, made strong magnets' net moments 14% too large on average, and gave moments to 13 of 22 that have no magnetic order. Its competing phases and elements may have used any of our builds. Put on one zero, their energies agreed within 0.13 meV per atom in nine of ten, but about one magnetic run in fifty ended in another state."}, "notes": ["The moments are spins alone, and a site's is that within a sphere whose radius is about 0.4 of its atom's shortest bond.", "A label such as Al3 counts that element's sites, in the structure's order.", "r²SCAN puts the magnetic metals Cr, Fe and Co too low in energy beside many of their compounds, so one that has been made can seem unstable, most of all where that element is among its competing phases.", "Plain r²SCAN's moments in the antiferromagnetic metals that we tested were about right where the measured ones are large, but 1 to 2 μB too high where those are about 2 μB or less. Plain r²SCAN also gives moments, small or large, to many metals that have no magnetic order."], "caution": "Some of these results are doubtful; see the notes after them.", "structure": {"cell": {"a": 14.168, "b": 3.958, "c": 6.337, "beta": 103.39}, "sites": [["Cr", "2a", 0, 0, 0], ["Ga", "4i", 0.2816, 0, 0.3793], ["Al", "4i", 0.0897, 0, 0.432], ["Al", "4i", 0.1783, 0, 0.9001], ["Al", "4i", 0.3662, 0, 0.8357], ["Al", "4i", 0.4583, 0, 0.2742]], "relaxed_in": "r²SCAN", "starting_structure": "a calculated one from the Alexandria database"}, "values": {"magnetic_order": "antiferromagnetic", "kind_of_order_is_decided_in_this_method": true, "net_moment_μB_per_formula_unit": 0.0, "site_moments_μB": {"Cr": [2.78, -2.78], "Al3": [0.03, -0.03], "Al4": [0.04, -0.04]}, "list_of_orders": [{"order": "the ground state's order (spins opposed in none of the Cr–Cr pairs at 3.95 Å, none at 6.31 Å and all at 7.37 Å)", "energy_meV_per_magnetic_atom": -58}, {"order": "parallel spins", "energy_meV_per_magnetic_atom": 0}, {"order": "spins opposed in none of the Cr–Cr pairs at 3.95 Å, all at 6.31 Å and none at 7.37 Å", "energy_meV_per_magnetic_atom": 13.7}, {"order": "spins opposed in none of the Cr–Cr pairs at 3.95 Å, all at 6.31 Å and all at 7.37 Å", "energy_meV_per_magnetic_atom": 46}, {"order": "spins opposed in all of the Cr–Cr pairs at 3.95 Å, none at 6.31 Å and half at 7.37 Å", "energy_meV_per_magnetic_atom": 93}]}, "ground_state": {"method": "r²SCAN", "program": "dft", "energy_above_hull_meV_per_atom": 60}, "notes_on_the_results": {"notes": ["By their coarse meshes of k-points, the list's energies can be several meV off.", "Spins are parallel out to 6.34 Å, and opposed in all of the Cr–Cr pairs at 7.36 Å and in none at 7.47 Å. The spins form alternating (100) layers, 6.9 Å apart.", "This is the lowest state found from seven collinear starts. The list's distances and energies, per Cr, are from rougher runs with fewer k-points, on the structure relaxed from parallel spins. With the two compared states relaxed and with the full k-points, this state lies 52 meV per Cr below parallel spins. The list leaves out further states, from +101 up."]}}